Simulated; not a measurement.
{"what": "Modifying a surface, as before an etch: NH₂ replaced by Cl, on a rearranged form of α-cristobalite SiO₂(101) with NH₂", "coverage": "8 exchanges in the cell, which is 4.9 per nm², or 2 for each (1×1) cell of the unreconstructed face", "series": "The coverage changes, through 1, 2, 4, 6 and 8 in the cell.", "method": "Plane-wave PAW DFT in our DFT code, with a smooth cutoff centred on 570 eV, a Γ-centred 2×2 mesh, a dipole correction, and Gaussian smearing of 0.02 eV, extrapolated to zero. Slabs and gases were relaxed in r²SCAN+rVV10. RPBE, rev-vdW-DF2 and HSE06 are single points on the r²SCAN+rVV10 structures and lattice, and of those only rev-vdW-DF2 has dispersion. The cell keeps the untreated lattice, so a modified layer can be strained. Energies have no zero-point, thermal or spin–orbit terms, and none is a barrier. Each slab's energy had a search for lower electronic states, spin-polarised ones included (a lighter one in HSE06). Each gas is the lowest of a few shapes, in each functional's own lowest spin, which needn't be the measured ground state.", "starting_surface": "H₂₄N₈O₅₆Si₃₂, over 163.2 Å². The slab was cut from the bulk crystal, with two sheets of tetrahedra. Its lowest layers are held at the bulk's places, and their cut bonds are capped with H. Its top was annealed with the learned potential PET-MAD-S 1.6, and r²SCAN+rVV10 then chose among several forms. Its top sheet keeps the crystal's tilts. In r²SCAN+rVV10 another pattern of tilts is lower, by 9 meV for each NH₂. All that, and any count in its name, describes the surface as it was first made. A further search with nothing added, on learned potentials and then in DFT, found a rearranged form, which is the start here. Its energy against the first, in eV a cell, is -0.12 in r²SCAN+rVV10, +0.04 in RPBE and -0.10 in rev-vdW-DF2. Back bonds broken: none. New ones: none. A real surface needn't have this form.", "search": "Basin hopping with short anneals, on the learned potentials PET-MAD-XS and PET-MAD-S (1.6), which have no spin, tried 15,579 structures, with the added atoms on the surface, in its bonds and beneath it. The lowest from a search that began on the surface as it was first made was a start and a candidate too. The lowest structures from other starting surfaces and with other added elements were also tried here, first on a learned potential. The surface's own atoms could move, but none was added or lost beyond the exchange, which fixes only the net composition. A structure didn't count if a molecule had come off (but for a hydride that hydrogen bonds hold), if two like added atoms had bonded, if one lay among the held atoms, or if it stood over 6 Å above the starting top. DFT calculated 7 of them and relaxed 7, with PET-MAD-S choosing the optimiser's steps. The lowest in this cell needn't be the real surface's form, nor one that it can reach.", "known_errors": "This surface's values haven't been checked against measurements. On elemental metals, r²SCAN+rVV10 overbound 14 measured adatoms by a mean 12% of their bonds (0.41 eV), and RPBE erred by 5%. Against nine measured enthalpies of reactions among main-group gases, the bare electronic energies were off by a mean 2% (0.16 eV) in r²SCAN+rVV10, 8% in RPBE, 5% in rev-vdW-DF2 and 2% in HSE06. Against four of tungsten's fluorides, which also lack spin–orbit coupling, r²SCAN+rVV10 overbound by a mean 7% (0.9 eV). Removal energies haven't been checked against measurements, and aren't etch rates. They can jump by several eV between coverages, with how well the hole heals. Of about 1,600 whose remaining atoms another calculation also reached, a fifth were over 10% lower with the rest in its lowest known form. RPBE's removal energies can be far below the others'. In one test each on Si, TiN and HfO₂, relaxing the slabs in RPBE at its own volume raised them by 1, 5 and 19% (up to 0.65 eV), which closed under a fifth of that difference. A second search, twice as hard and from another seed, ended over 0.05 eV a cell above or below the first in 3 of 78 plain overlayers, and in 33 of 76 rebuilt layers. Those 33 differed by a median 3% of the mean reaction energy (0.04 eV), and four by over 10%. On the same structures and one k-point, VASP differed from our DFT code by a mean 0.7% in both 173 reaction energies (0.01 eV) and 100 removal energies (0.03 eV).", "lowest_structure_in_r²SCAN+rVV10": "The added atoms lie on the surface, and break none of its back bonds.", "reaction_energies_eV (negative is downhill)": [{"reaction": "NH₂(surface) + HCl(g) → Cl(surface) + NH₃(g)", "mean_from_the_starting_surface": {"r²SCAN+rVV10": -0.28, "RPBE": -0.32, "rev-vdW-DF2": -0.25, "HSE06": -0.27}, "methods_on_its_sign": "they agree", "mean_from_6_to_8_in_the_cell": {"r²SCAN+rVV10": -0.25, "RPBE": -0.27, "rev-vdW-DF2": -0.23, "HSE06": -0.23}}, {"reaction": "NH₂(surface) + 1/2 Cl₂(g) → Cl(surface) + 1/2 N₂(g) + H₂(g)", "mean_from_the_starting_surface": {"r²SCAN+rVV10": -0.24, "RPBE": -0.42, "rev-vdW-DF2": -0.27, "HSE06": -0.13}, "methods_on_its_sign": "they agree"}], "taking_off_an_atom": {"about": "The energy to take one atom of the surface into the gas, alone or with ligands from within 5 Å. PET-MAD-S ranked up to 12 unlike atoms that have enough within that reach, mostly with only their own and the nearest others, and DFT relaxed what the easiest of those left behind. That had no further search, so each value is an upper bound on its reaction's energy in this cell. A lone atom was taken from a modified site. Bonds and moves are net changes, since a like atom can drop into the hole. Only these products were tried.", "from_this_surface": [{"leaves_as": "SiCl₄(g)", "its_unpaired_electrons_in_r²SCAN+rVV10": 0, "energy_eV": {"r²SCAN+rVV10": 13.31, "RPBE": 11.17, "rev-vdW-DF2": 12.37, "HSE06": 12.77}, "methods_on_the_sign": "they agree", "bonds_cut": {"Si–Cl": 3, "Si–O": 3}, "net_bonds_gained_by_the_rest": {"Si–O": 1}, "its_ligands": "It had 1 of its 4 ligands, and took 3 from other atoms.", "atoms_tried": 1, "largest_move_of_the_rest_Å": 1.66}]}, "the_modified_layer": {"about": "All in r²SCAN+rVV10, as means over each group. For the surface's own atoms, two numbers are the values before and after the modification. Bonds are judged by distance. A back bond joins two of the starting surface's atoms, other than H and terminal groups, and counts as broken once it's 25% longer or another atom has gone into it. ICOHP (more negative for a stronger covalent bond, and not a bond energy) and the bond order ICOBI come from our DFT code's own, still provisional projection, and compare only between bonds of the same elements. Bader's charges are left out where their basins are in doubt. Löwdin's depend on the projection, and show only trends.", "added_atoms": [{"atoms": "8 Cl, bonded to 1 Si", "height_over_those_Å": 1.9, "Bader_charge_e": -0.78, "Löwdin_charge_e": -0.22, "Cl–Si": {"length_Å": 2.018, "ICOHP_eV": -8.34, "ICOBI": 0.92}}], "lowest_and_highest_added_atom_over_the_starting_top_Å": [-0.89, -0.43], "mean_distance_to_the_nearest_like_added_atom_Å": {"Cl": 3.71}, "the_surface's_atoms": [{"atoms": "8 Si, bonded to 1 Cl of the added atoms", "rise_Å": -0.01, "Bader_charge_e": [3.33, 3.3], "change_of_Löwdin_charge_e": -0.09, "back_bonds_an_atom": {"before": 3.0, "kept": 3.0}, "kept_back_bonds": {"to": "O", "length_Å": [1.622, 1.613], "ICOHP_eV": [-8.89, -8.83], "ICOBI": [0.746, 0.753]}}], "broken_back_bonds_in_the_cell": 0}, "levels_eV": {"about": "The edges are the highest filled and lowest empty levels on the mesh, from the vacuum over the top face. The whole slab's are often states of its untreated back, so the upper half's take only levels with a third or more of their weight above about the starting slab's middle, and can jump by 1 eV or more as a level crosses that share. They are a thin slab's, which may be surface states, and aren't the bulk's ionisation energy or electron affinity.", "edges": {"r²SCAN+rVV10": {"before": {"whole_slab": [-5.96, -0.47], "upper_half": [-5.96, -0.47]}, "after": {"whole_slab": [-8.56, -1.8], "upper_half": [-8.56, -1.8]}}, "HSE06": {"before": {"whole_slab": [-6.72, -0.58], "upper_half": [-6.72, -0.58]}, "after": {"whole_slab": [-9.26, -1.52], "upper_half": [-9.26, -1.52]}}}, "rise_of_the_vacuum_level_over_the_held_atoms'_potential": {"r²SCAN+rVV10": 2.12, "RPBE": 2.07, "rev-vdW-DF2": 2.05, "HSE06": 2.13}}, "other_structures": {"others_that_r²SCAN+rVV10_relaxed_to_within_0.01_to_0.2_eV_a_cell": 3, "some_with_other_sites_or_bonds (which needn't be the next lowest)": [{"r²SCAN+rVV10_energy_above_this_one_eV_a_cell": 1.85, "added_atoms": "7 Cl bonded to 1 Si; 1 Cl bonded to 1 Si, with at least one of those over 0.6 Å above it. Broken bonds of the surface's own: 0."}]}, "structure": {"about": "Relaxed in r²SCAN+rVV10, in Cartesian Å, and without its 56 deepest atoms.", "cell": [[12.857, 0.0, 0.0], [-2.052, 12.692, 0.0], [0.0, 0.0, 29.0]], "added": ["Cl 3.30 2.08 10.70", "Cl 8.70 8.43 10.70", "Cl 4.98 11.60 10.70", "Cl -0.43 5.25 10.70", "Cl 1.27 11.09 10.25", "Cl 5.01 7.92 10.25", "Cl 8.73 4.75 10.25", "Cl 12.46 1.57 10.25"], "others": ["O 8.63 0.52 8.84", "O 1.17 6.87 8.84", "O 4.90 3.69 8.84", "O 10.30 10.04 8.84", "Si 5.25 12.29 8.83", "Si 3.58 2.77 8.83", "Si 8.98 9.12 8.83", "Si -0.15 5.94 8.83", "O 2.30 3.64 8.37", "O 7.70 9.98 8.37", "O 11.43 6.81 8.37", "O 6.03 0.46 8.37", "Si 1.35 10.50 8.32", "Si 8.80 4.15 8.32", "Si 5.08 7.32 8.32", "Si 12.53 0.98 8.32", "O 2.27 9.18 8.18", "O 9.72 2.84 8.18", "O 6.00 6.01 8.18", "O -1.46 12.35 8.18", "O 11.05 0.62 7.79", "O 3.59 6.96 7.79", "O 7.32 3.79 7.79", "O -0.13 10.14 7.79", "Si 9.57 1.28 7.79", "Si 2.12 7.62 7.79", "Si 5.85 4.45 7.79", "Si -1.61 10.80 7.78", "O 5.41 11.07 7.78", "O 3.73 1.55 7.78", "O 9.14 7.90 7.78", "O 0.01 4.73 7.78", "O 1.99 11.65 7.40", "O 9.44 5.30 7.40", "O 5.72 8.48 7.40", "O 0.31 2.13 7.39", "Si 4.77 0.40 7.35", "Si 10.18 6.74 7.35", "Si 6.45 9.91 7.35", "Si 1.05 3.57 7.35"]}, "run_times": ["r²SCAN+rVV10 relaxation of the starting surface in our DFT code, with other functionals' single points, 2 runs (120 atoms): 847 to 1,599 s each on 16 vCPUs (AMD EPYC 9755, Intel Xeon).", "r²SCAN+rVV10 relaxations of a gas in our DFT code, with other functionals' single points, 6 runs (2 to 5 atoms): 29 to 291 s each on 8 vCPUs (AMD EPYC).", "r²SCAN+rVV10 relaxations with the treatment undone, in our DFT code (120 atoms): 531 s on 16 vCPUs (AMD EPYC).", "HSE06 single points in our DFT code, from r²SCAN+rVV10's states, 2 runs (104 to 120 atoms): 45 to 53 s each on one H100.", "basin hopping on the learned potentials PET-MAD-XS and PET-MAD-S (1.6), 3 runs (104 atoms): 1,385 to 2,734 s each on 16 vCPUs (Intel Xeon).", "r²SCAN+rVV10 relaxations of a coverage's candidates in our DFT code, with other functionals' single points (104 atoms): 1,571 s on 16 vCPUs (Intel Xeon).", "relaxations with a learned potential, and not DFT, 2 runs (104 atoms): 1 s each on one shared H100.", "r²SCAN+rVV10 relaxations of the surfaces that products leave behind, in our DFT code, with other functionals' single points (99 atoms): 689 s on 16 vCPUs (Intel Xeon)."]}